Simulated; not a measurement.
{"formula": "Ti6Ir7Al16", "space_group": "Fm-3m", "property": "Mössbauer parameters", "of": {"nucleus": "193Ir"}, "method": {"name": "r²SCAN", "program": "dft", "known_error": "These runs use's own PAW data, which differ from the ground state's."}, "notes": ["Spin–orbit coupling is left out, which can move the gradients at and beside Ir. In our tests it moved some heavy elements' by next to nothing, and Bi's in Bi₂Se₃ by over half."], "caution": "Some of these results are doubtful; see the notes after them.", "structure": {"cell": {"a": 12.08}, "sites": [["Ti", "24e", 0.3226, 0, 0], ["Ir", "4a", 0, 0, 0], ["Ir", "24d", 0, 0.25, 0.25], ["Al", "32f", 0.1203, 0.1203, 0.1203], ["Al", "32f", 0.3417, 0.3417, 0.3417]], "relaxed_in": "r²SCAN", "starting_structure": "a calculated one from the Materials Project"}, "values": {"sites": {"Ir1": {"isomer_shift_mm_per_s": 1.33, "quadrupole_splitting_mm_per_s": 0}, "Ir2": {"isomer_shift_mm_per_s": 0.8, "quadrupole_splitting_mm_per_s": -0.9, "Vzz_1e21_V_per_m2": -5.44, "asymmetry": 0.65, "Vzz_axis": "along ⟨110⟩"}}, "mean_isomer_shift_mm_per_s": 0.88}, "ground_state": {"method": "r²SCAN", "program": "dft", "energy_above_hull_meV_per_atom": 33, "magnetic_order": "none"}, "notes_on_the_results": {"notes": ["The parameters are for atoms at rest. Velocities are for the γ ray of 73 keV. The splitting has the sign of eQVzz, for the ground level's tabulated quadrupole moment Q of +751 mb (Stone, IAEA, INDC(NDS)-0833, 2021). A site's number counts its element's sites in the structure's order.", "At Ir2, a coarser mesh of k-points changes the quadrupole splitting by 0.06 mm/s.", "By Löwdin's projections in the DFT code, Ir1's d orbitals hold 8.36 electrons; Ir2's d orbitals hold 8.22 electrons, and dxy + dx²−y² − (dxz + dyz)/2 − dz² is +0.02, with z along the axis of Vzz. These counts move charge from anions to cations, so they compare only between sites with like neighbours, and to about 0.03 electron. A positive imbalance makes Vzz more positive, but uneven p orbitals, which aren't counted, often outweigh it.", "The isomer shift is against Ir metal, from the density at the nucleus by a straight line that is fitted to the measured shifts of 7 sites. So few sites make the known error itself unsure, and five of them are complex ions, which we calculated in salts of our own choice."]}, "run_times": {"this_property": ["r²SCAN single point with electric field gradients (29 atoms, 6×6×6 k-mesh): 44 s on 4 vCPUs (Intel Xeon).", "r²SCAN single point with electric field gradients on a coarser k-mesh as a check (29 atoms, 5×5×5 k-mesh): 20 s on 4 vCPUs (Intel Xeon).", "r²SCAN single point (29 atoms, 6×6×6 k-mesh): 11 s on 16 vCPUs (AMD EPYC).", "Together these used 7.2 vCPU-minutes."]}}